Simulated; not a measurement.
{"formula": "NbV2Ga", "space_group": "P4/mmm", "property": "altermagnetism and spin splitting", "method": {"name": "r²SCAN", "program": "dft", "known_error": "Its classing of a given order agreed with a second analysis for all 137 antiferromagnets in our tests, so it is as sure as the calculated order and structure."}, "notes": ["The remaining notes are on the crystal's structure and ground state.", "r²SCAN can give a metal moments that are too large, or that the real one lacks, and can choose the wrong order.", "r²SCAN's large moments on V made several metals' volumes over 5% too large in our tests."], "values": {"is_altermagnet": false, "largest_spin_moment_within_a_sphere_μB": 1.82}, "structure": {"cell": {"a": 4.257, "c": 3.351}, "sites": [["Nb", "1a", 0, 0, 0], ["V", "2e", 0, 0.5, 0.5], ["Ga", "1c", 0.5, 0.5, 0]], "relaxed_in": "r²SCAN", "starting_structure": "a calculated one from the Alexandria database"}, "ground_state": {"method": "r²SCAN", "program": "dft", "energy_above_hull_meV_per_atom": 30, "magnetic_order": "antiferromagnetic"}, "notes_on_the_results": {"notes": ["In the calculated order, spins are opposed in all of the V–V pairs at 3.01 Å and in all at 3.35 Å. The real crystal's pattern can be another.", "It isn't an altermagnet, since a translation takes one spin's atoms to the other's, which makes the two spins' bands the same at every k-point. None of the orders that were searched is one."]}}